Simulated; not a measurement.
{"formula": "NaMnAsO4", "space_group": "Pnma", "property": "magnetic ordering temperature, exchange couplings and magnons", "method": {"name": "r²SCAN+U (U = 1.7 eV on Mn) fit to collinear orders' energies, with a classical Monte Carlo", "program": "The DFT code and UppASD 6.0.2", "known_error": "On oxides and fluorides with a U it was mostly too low, and came within a quarter of the measured ordering temperature for 7 of 9 in our first test but only 1 of 11 in a second, where it gave 0.1 to 2 times the measured one, and it was far too high for a ferromagnetic iodide."}, "notes": ["The couplings are from the energies of collinear orders, with the relaxed crystal held. 15 runs were made, in cells of up to 56 atoms. The k-meshes have 16 to 36 points.", "The magnons are from linear spin-wave theory without anisotropy.", "The Curie–Weiss temperature is much rougher than an ordering temperature, and can have the wrong sign where couplings compete.", "A coupling's neighbours are the number of such pairs that an atom of its first site has, on average.", "With the same couplings, quantum spins S would have mean-field and Curie–Weiss temperatures (S + 1)/S times as large as these classical ones.", "With a U the couplings and magnons may still be too strong. Classical spins order too low, which can hide that in the temperature.", "The remaining notes are on the crystal's structure and ground state.", "In our tests on oxides of divalent Mn or Ni, the gap in r²SCAN with a U was mostly too narrow, by up to 1.8 eV.", "r²SCAN+U can choose the wrong magnetic order, or give one to a crystal that really has none."], "structure": {"cell": {"a": 10.846, "b": 6.384, "c": 5.165}, "sites": [["Na", "4a", 0, 0, 0], ["Mn", "4c", 0.2189, 0.25, 0.4929], ["As", "4c", 0.3963, 0.25, 0.9417], ["O", "4c", 0.0429, 0.25, 0.6718], ["O", "4c", 0.3902, 0.25, 0.2662], ["O", "8d", 0.1763, 0.5439, 0.2963]], "relaxed_in": "r²SCAN+U (U = 1.7 eV on Mn)", "starting_structure": "a measured one from the Crystallography Open Database"}, "values": {"neel_temperature_K": 30, "mean_field_temperature_K": 45, "curie_weiss_temperature_K": -57, "model_keeps_the_order": true, "magnon_bandwidth_meV": 5.1, "fastest_magnon_speed_km_per_s": 2.0, "slowest_magnon_speed_km_per_s": 1.6, "mean_spins_with_what_they_induce_μB": {"Mn": 5.0}, "chief_couplings": [{"pair": "Mn–Mn", "distance_Å": 4.16, "neighbours": 4, "spins": "opposed", "J_meV": -2.7}, {"pair": "Mn–Mn", "distance_Å": 5.16, "neighbours": 2, "spins": "parallel", "J_meV": -0.09}, {"pair": "Mn–Mn", "distance_Å": 5.72, "neighbours": 2, "spins": "opposed", "J_meV": -1.16}, {"pair": "Mn–Mn", "distance_Å": 5.98, "neighbours": 2, "spins": "parallel", "J_meV": -0.05}, {"pair": "Mn–Mn", "distance_Å": 6.38, "neighbours": 2, "spins": "parallel", "J_meV": -0.62}, {"pair": "Mn–Mn", "distance_Å": 6.88, "neighbours": 2, "spins": "opposed", "J_meV": -0.02}]}, "ground_state": {"method": "r²SCAN+U", "program": "dft", "energy_above_hull_meV_per_atom": 0, "magnetic_order": "antiferromagnetic"}, "notes_on_the_results": {"notes": ["They are fitted to E = −Σ J e·e over pairs of unit vectors, so a positive J favours parallel spins. There are 7 couplings, out to 6.9 Å, which take in those of longer bonds. Of the couplings, 1 is too small to tell from none, and taken as none. The fit misses the energies by 0.00 meV per spin, where those energies span 13 meV per spin.", "All of one atom's couplings add up to: Mn +11.6 meV. In such a sum each counts as positive where it favours this order. In the model, parallel spins lie 13 meV per spin above this order, with the structure held.", "In the model this order is stable against every small turn, so no spiral, canting or other order lies lower."]}, "run_times": {"this_property": ["r²SCAN+U single point, 3 runs (28 atoms, 36 k-points, spin-polarised): 25 to 47 s each on 4 vCPUs (AMD EPYC), summing to 1.9 min.", "r²SCAN+U single point, 12 runs (spin-polarised): from 9 s (28 atoms, 36 k-points) to 21 s (56 atoms, 16 k-points) on 16 vCPUs (AMD EPYC), summing to 3.4 min.", "UppASD, classical Heisenberg Monte Carlo temperature scan with the model's ground state and spin waves (4 spins and 28 couplings per cell, supercells of some thousands of spins): 18 s on 16 vCPUs (AMD EPYC).", "Together these used 66 vCPU-minutes."]}}